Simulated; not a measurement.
{"formula": "ZnS", "space_group": "F-43m", "property": "sound speeds, the Debye temperature, and rough estimates of the thermal conductivity", "method": {"name": "Christoffel's equation for sound, starting from the crystal as relaxed in PBE", "program": "dft", "run_in": "PBE", "by_quantity": ["Debye temperature, longitudinal speed of sound, transverse speed of sound: PBE, from the elastic constants"], "in_general": "The elastic constants, from strained cells in the ground state's own method, give the speeds and the Debye temperature. Cahill's model gives the conductivity of a glass, and Slack's formula a rough one for the crystal, with no scattering calculated and the anharmonicity guessed from Poisson's ratio. In our test on 51 measured crystals, with r²SCAN's elastic constants, Slack's was typically off by a factor of 2.6, either way. The ground state's own program gives the stresses. Our own scripts fit the elastic constants to them, and apply the published formulas."}, "structure": {"cell": {"a": 5.444}, "sites": [["Zn", "4a", 0, 0, 0], ["S", "4c", 0.25, 0.25, 0.25]], "relaxed_in": "PBE", "starting_structure": "a measured one from the Crystallography Open Database"}, "values": {"longitudinal_sound_speed_of_a_polycrystal_in_km/s": 5.33, "shear_sound_speed_of_a_polycrystal_in_km/s": 2.88, "Debye_mean_of_the_sound_speeds_in_km/s": 3.18, "highest_sound_speed_in_any_direction_in_km/s": 5.71, "lowest_sound_speed_in_any_direction_in_km/s": 2.26, "acoustic_impedance_of_a_polycrystal_in_MRayl": 21.4, "Debye_temperature_from_the_elastic_constants_in_K": 348, "least_lattice_thermal_conductivity_at_300_K_by_Cahill's_model_in_W/(m_K)": 0.76, "lattice_thermal_conductivity_at_300_K_by_Slack's_formula_in_W/(m_K)": 12.1}, "notes_on_the_results": {"notes": ["Sound, from the elastic constants by the DFT code's PBE: in a polycrystal 5.33 km/s lengthwise and 2.88 in shear, from a bulk modulus of 69.4 GPa, a shear modulus of 33.3 GPa and a density of 4.01 g/cm³. Its acoustic impedance is 21.4 MRayl.", "The three waves' speeds in km/s are 4.91, 3.39 and 3.39 along a. Over all directions they range from 2.26 to 5.71.", "Debye temperature: 348 K, from a mean speed of 3.18 km/s, which is over the single crystal's directions and weights the slowest waves most.", "Cahill's model gives 0.76 W/(m K) at 300 K for the conductivity that its lattice would have as a glass, which is roughly the least that it could have.", "Slack's formula gives 12 W/(m K) at 300 K, for 2 atoms in the primitive cell and a Grüneisen parameter of 1.73, which is only guessed from Poisson's ratio, 0.29. No scattering of phonons was calculated."]}, "run_times": {"this_calculation": ["PBE relaxation in a fixed cell for the elastic constants, 2 runs (2 atoms, 432 k-points, 3 steps): 10 s each on 4 vCPUs (Intel Xeon)."]}}